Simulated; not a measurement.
{"formula": "LiSm2OsO6", "space_group": "P2_1/c", "property": "lattice thermal conductivity", "of": {"temperature_K": 600}, "method": {"name": "the phonons' Boltzmann equation with three-phonon, four-phonon and isotope scattering but none by spins, and wave-like tunnelling between branches, on forces from r²SCAN", "program": "Our DFT code, phono3py 4.13 and FourPhonon 1.3, with our own scripts for the force constants", "known_error": "In our test of r²SCAN near 300 K on 7 crystals with such strongly damped phonons, it was typically a factor of 1.4 from the measured value, and mostly too low. None of those was a metal or a magnet, or held hydrogen."}, "notes": ["The crystal is taken as perfectly ordered, and any mixing of its elements on one kind of site, as in a solid solution, would usually lower the conductivity, and greatly if their masses differ widely.", "The conductivity is a mean over directions, for the perfect lattice as it is at 0 K, whether or not that survives to this temperature.", "The force constants were fitted to the forces in 36 randomly displaced supercells, with Born charges found by perturbation theory in our DFT code with PBEsol+U, on the crystal as relaxed in that, with a U of 2.5 eV on Os.", "The strongest bonds set the cubic forces' share, which says little of a loosely held atom.", "The carriers' medians are weighted by the heat that each mode carries, and that of the free path needn't be the product of the other two. These medians follow whichever modes still carry the heat, so more scattering can raise them.", "Branches are counted from the lowest at each wavevector.", "The phonons' mesh has 315 wavevectors, and a listed mode's share of the heat is that of all its equivalent wavevectors together. The modes nearest Γ also stand for the longer waves that the mesh misses, so their shares, and those of the lowest frequencies, depend on the mesh.", "Tunnelling between branches is in the conductivity, and is left out of the shares of the heat and of the medians.", "The 4f levels of Sm, which scatter phonons and hold heat in a real crystal, are left out.", "The heat capacity and the diffusivity too are the vibrations' alone.", "Wavevectors q are in the reciprocal axes of the conventional cell.", "Our tests of these vibrations against measurement had no crystal with a partly filled 4f shell in the core.", "The values leave out spin–orbit coupling.", "The remaining notes are on the crystal's structure and ground state.", "Sm is calculated as trivalent, with its 4f electrons held in the core, so their moment and levels are left out. Its PAW file is pslibrary's, regenerated with an added f projector that was set by agreement with VASP.", "Sm's empty 4f level may really lie below the conduction band, and narrow the gap.", "A non-collinear magnetic order, of which none was calculated, may be lower.", "With spin–orbit coupling a gap in r²SCAN is usually too narrow, so it needn't be nearer the real one than the gap without.", "The ground state's values with spin–orbit coupling are our DFT code's without it, plus the changes that VASP finds in r²SCAN, since our DFT code can't add it with our PAW files that hold 4f electrons in the core.", "The magnetic orders were compared without spin–orbit coupling, which is strong on Os, and can change which is lowest.", "r²SCAN can choose the wrong magnetic order, or give one to a crystal that really has none."], "caution": "Some of these results are doubtful; see the notes after them.", "structure": {"cell": {"a": 5.367, "b": 5.762, "c": 9.295, "beta": 124.53}, "sites": [["Li", "2a", 0, 0, 0], ["Sm", "4e", 0.2301, 0.0739, 0.7487], ["Os", "2d", 0.5, 0, 0.5], ["O", "4e", 0.1505, 0.1835, 0.4499], ["O", "4e", 0.2669, 0.7097, 0.4442], ["O", "4e", 0.3598, 0.0347, 0.2552]], "relaxed_in": "r²SCAN", "starting_structure": "a calculated one from the Materials Project"}, "values": {"conductivity_W_per_m_K": 2.0, "conductivity_by_axis_W_per_m_K": {"a": 1.9, "b": 1.9, "c": 2.0}, "principal_conductivities_W_per_m_K": [1.9, 1.9, 2.2], "isotopically_pure_conductivity_W_per_m_K": 2.0, "conductivity_in_100_nm_grains_W_per_m_K": 1.7, "conductivity_by_axis_within_one_100_nm_grain_W_per_m_K": {"a": 1.7, "b": 1.6, "c": 1.7}, "frequency_below_which_heat_is_carried_in_100_nm_grains_cm-1": {"50%": 57, "90%": 227}, "percent_of_heat_by_the_lowest_three_branches_in_100_nm_grains": 69, "lattice_thermal_diffusivity_mm2_per_s": 0.61, "isochoric_heat_capacity_MJ_per_m3_K": 3.27, "heat_carriers": {"median_free_path_nm": 16, "median_speed_km_per_s": 2.5, "median_lifetime_ps": 4.8, "percent_of_heat_capacity_that_carries_half_the_heat": 0.48}, "frequency_below_which_heat_is_carried_cm-1": {"50%": 50, "90%": 149}, "percent_of_heat_by_frequency_cm-1": {"0 to 50": 50, "50 to 100": 33, "100 to 150": 7, "150 to 200": 2, "200 to 250": 0, "250 to 300": 1, "300 to 350": 1, "350 to 400": 1, "400 to 450": 1, "450 to 500": 1, "over 500": 4}, "percent_of_heat_by_branch": {"1": 22, "2": 30, "3": 23, "4": 5, "5": 2, "6": 1, "7 to 60": 17}, "modes_that_carry_the_most_heat": [{"branch": 2, "at": "q = (0, 1/7, 0)", "equivalent_wavevectors": 2, "frequency_cm-1": 28, "speed_km_per_s": 3.2, "lifetime_ps": 25, "percent_of_heat": 3.9}, {"branch": 2, "at": "q = (0, 0, 1/5)", "equivalent_wavevectors": 2, "frequency_cm-1": 29, "speed_km_per_s": 3.2, "lifetime_ps": 24, "percent_of_heat": 3.4}, {"branch": 3, "at": "q = (1/9, 0, −1/5)", "equivalent_wavevectors": 2, "frequency_cm-1": 40, "speed_km_per_s": 4.8, "lifetime_ps": 11, "percent_of_heat": 3.3}, {"branch": 3, "at": "q = (1/9, 0, 0)", "equivalent_wavevectors": 2, "frequency_cm-1": 42, "speed_km_per_s": 4.7, "lifetime_ps": 9.3, "percent_of_heat": 2.8}, {"branch": 3, "at": "q = (0, 1/7, 0)", "equivalent_wavevectors": 2, "frequency_cm-1": 38, "speed_km_per_s": 4.4, "lifetime_ps": 8.8, "percent_of_heat": 2.5}, {"branch": 3, "at": "q = (0, 1/7, 1/5)", "equivalent_wavevectors": 4, "frequency_cm-1": 62, "speed_km_per_s": 4.6, "lifetime_ps": 4.9, "percent_of_heat": 2.4}, {"branch": 1, "at": "q = (0, 0, 1/5)", "equivalent_wavevectors": 2, "frequency_cm-1": 25, "speed_km_per_s": 2.8, "lifetime_ps": 23, "percent_of_heat": 2.4}, {"branch": 3, "at": "q = (1/9, 1/7, −1/5)", "equivalent_wavevectors": 4, "frequency_cm-1": 57, "speed_km_per_s": 4.7, "lifetime_ps": 4.6, "percent_of_heat": 2.3}], "heat_capacity_weighted_anharmonic_linewidth_percent_of_frequency": 7.6, "that_linewidth_without_four_phonon_scattering_percent": 4.9, "cubic_forces_at_classical_thermal_displacements_percent_of_harmonic": 22, "four_phonon_percent_of_heat_carrying_phonons_scattering": 13, "tunnelling_percent_of_conductivity": 26}, "ground_state": {"method": "r²SCAN", "program": "our DFT code", "energy_above_hull_meV_per_atom": 0, "magnetic_order_without_4f_moments": "antiferromagnetic"}, "notes_on_the_results": {"notes": ["The direction of the lowest principal value lies 19° from a.", "The forces are those of the antiferromagnetic state that was calculated, at 0 K. Its spins then have less symmetry than the crystal, so the fit averages the force constants over their domains, and misses the harmonic forces by 0.3%. Heat that the spins carry is left out, and so is their scattering of phonons. That scattering would lower the lattice's part, above all where the spins are disordered. In our test at 300 K, MnF₂, MnO and MnTe, and NiO and Fe₂O₃ with a U, came out at 0.7 to 1.4 times their measured conductivities, but Cr₂O₃ at 3.4 times.", "The conductivity would be 13% higher without four-phonon scattering, and unchanged in the relaxation-time approximation.", "Our own correction for the longest sound waves, which phono3py's mesh samples poorly, gives 14% of the conductivity.", "The grains' walls are taken to scatter every phonon. The conductivity in grains includes 0.51 W/(m K) of tunnelling, which was calculated again with the walls' scattering added to the modes' widths. The values by axis within one grain include tunnelling.", "Tunnelling isn't calculated again for the mean values without four-phonon scattering and with one isotope of each element, but is held at 0.51 W/(m K).", "By the fitted force constants, the lowest optical mode at Γ is 73 cm⁻¹, with 56% of its kinetic energy on Sm, 33% on Os and 11% on O; and the lowest mode of the waves that double the cell, at q = (0, 0, 1/2), is 57 cm⁻¹, moving the atoms mostly along a, with 51% of its kinetic energy on Sm, 34% on Os and 14% on O. A mode can be low because its atoms are heavy, so these shares needn't show which atom is held most loosely.", "At 600 K its phonons are strongly damped. Heat then also shifts their frequencies, which is left out, and can change the value by a third or more.", "A separate calculation of its harmonic spectrum, by frozen waves, found no imaginary mode at its own wavevectors.", "The remaining notes are on the crystal's structure and ground state.", "The ground state's band edges weren't searched for again with spin–orbit coupling, so its gap with that may be too wide.", "Without a U, the gap in r²SCAN of a compound with moments on an open d shell can be several times too narrow."]}, "run_times": {"this_property": ["Drawing of randomly displaced supercells: 3 s on 4 vCPUs (Intel Xeon).", "Our DFT code, r²SCAN single point, 40 runs (spin-polarised): from 31 s (120 atoms, 6 k-points) to 5.1 min (200 atoms, 12 k-points) on 16 vCPUs, summing to 54 min.", "Our DFT code, PBEsol+U single point, 2 runs (40 atoms, spin-polarised): 21 s (24 k-points) and 48 s (90 k-points) on 16 vCPUs (AMD EPYC).", "Our DFT code, PBEsol+U relaxation (40 atoms, 24 k-points, spin-polarised, 7 steps): 67 s on 16 vCPUs (AMD EPYC).", "Our DFT code, PBEsol+U single point with band energies, 2 runs (40 atoms, 90 k-points, spin-polarised): 40 s (bands at 7 k-points) and 68 s (bands at 69 k-points) on 16 vCPUs (AMD EPYC).", "Our DFT code, PBEsol+U DFPT permittivity and Born charges with their ground state (40 atoms, 48 k-points, 4×4×4 k-mesh for the field's response in a reduced basis, spin-polarised): 11 min on 32 vCPUs (AMD EPYC).", "phono3py and FourPhonon, phonon Boltzmann transport with three-phonon scattering and randomly sampled four-phonon processes, after a fit of force constants to given forces (20 atoms, 315 three-phonon q-points): 5.8 min on 16 vCPUs (AMD EPYC).", "Together these used 23 vCPU-hours."]}}